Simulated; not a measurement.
{"formula": "Cu3NbSeS3", "space_group": "R3m", "property": "refractive index and optical absorption", "method": {"name": "r²SCAN by independent particles, moved to HSE06's gap, without excitons, local fields, phonons or spin–orbit coupling", "program": "dft", "known_error": "In our tests on 54 crystals with direct gaps over 1.2 eV, it missed the refractive index measured below the gap by 3% on average, while Abbe numbers were about a quarter too high, and absorption near the edge was often only half the measured."}, "notes": ["The onsets share the error of HSE06's gap. In our tests on nine compounds of Cu with an early transition metal, HSE06 was usually too wide, by 0.3 eV on average, and in two such oxides of Ag it was within 0.25.", "Coordinates of k are in the reciprocal axes of the conventional cell.", "The remaining notes are on the crystal's structure and ground state.", "r²SCAN puts Cu's and Ag's filled d levels too high, so such a compound's gap is typically 0.6 to 1.1 eV too narrow, and can close."], "caution": "Some of these results are doubtful; see the notes after them.", "values": {"refractive_index_at_long_wavelengths": 2.58, "electronic_permittivity": 6.66, "refractive_index_at_589_nm": 2.8, "refractive_index_at_589_nm_by_polarisation": {"across c": 2.78, "along c": 2.83}, "birefringence_at_long_wavelengths": 0.038, "birefringence_at_589_nm": 0.051, "abbe_number": null, "onset_of_direct_absorption_at_1_per_μm_eV": 3.06, "onset_above_band_gap_eV": 0.59, "onset_of_direct_absorption_at_10_per_μm_eV": 3.21, "direct_absorption_at_589_nm_per_μm": 0, "efficiency_of_an_ideal_solar_cell_0.5_μm_thick_by_direct_absorption_percent": 3.1}, "structure": {"cell": {"a": 7.885, "c": 9.412}, "sites": [["Cu", "9b", 0.1637, 0.8363, 0], ["Nb", "3a", 0, 0, 0.1705], ["Se", "3a", 0, 0, 0.4296], ["S", "9b", 0.1743, 0.8257, 0.7528]], "relaxed_in": "r²SCAN", "starting_structure": "a calculated one from the Open Quantum Materials Database"}, "ground_state": {"method": "r²SCAN", "program": "dft", "energy_above_hull_meV_per_atom": 0, "magnetic_order": "none"}, "notes_on_the_results": {"notes": ["Every transition is moved up by 0.83 eV, which makes the least direct gap 3.00 eV, as in HSE06. The band gap in HSE06 is 2.47 eV, and without phonons nothing is absorbed between the two.", "The transition across r²SCAN's least direct gap, at the zone-boundary point k = (0.5, 0, 0.5), is weak: its Kane energy 2|p|²/m is 0.03 eV, as a mean over polarisations (0.05 across c and 0.00 along c). The first transition at that point whose mean Kane energy is 1 eV or more lies 0.69 eV higher.", "Up to 10 eV, the mean ε₂, smoothed, has peaks of 8.7 at 3.7 eV, 12 at 4.5 eV, 8.0 at 7.2 eV and 5.7 at 8.4 eV.", "The mean index rises by 0.2147 from 656 to 486 nm, for an Abbe number of 8.4, which doesn't count, since with phonons the crystal would absorb some of that light across its indirect gap.", "Sunlight (AM1.5G) offers 6.6 mA/cm² above the band gap of 2.47 eV, of which a film 500 nm thick on a mirror, with no reflection at its front, absorbs 1.6 by direct transitions. With only the radiative loss of a perfect absorber with that gap, a film's efficiency would be 3.1%. With so indirect a gap a real film also absorbs with a phonon's help, as silicon does, and could be far more efficient."]}, "run_times": {"this_property": ["HSE06 single point with band energies (8 atoms, 54 k-points, bands at 5 k-points): 29 s on 16 vCPUs (AMD EPYC).", "r²SCAN single point with independent-particle optics, 2 runs (8 atoms, 108 k-points): 15 s (1 k-point for the optics, 19 empty bands) and 5.6 min (38 empty bands) on 4 vCPUs (AMD EPYC).", "Together these used 31 vCPU-minutes."]}}